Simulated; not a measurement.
{"formula": "AlAs", "space_group": "F-43m", "property": "relaxed structure and ground state", "method": {"name": "r²SCAN-L", "program": "VASP 6.6.1", "in_general": "The crystal is relaxed with density functional theory in VASP, a plane-wave PAW code, using r²SCAN-L, a meta-GGA functional that takes the density's Laplacian in place of the orbitals' kinetic energy, with spin. DFT starts from a learned potential's guess (PET-MAD or PET-OMat) where that lies near the starting structure, and from the starting structure too where the guess goes far. A few collinear magnetic orders are tried wherever a moment survives, and the relaxation keeps the starting symmetry unless such an order lowers it. All this is at 0 K, for perfectly ordered crystals, without zero-point energy, spin–orbit coupling, a Hubbard U or long-range dispersion forces. VASP gives the energies, forces and stresses, and our own optimiser moves the atoms and the cell, with the stress corrected for the finite cutoff. With moments it converges badly in VASP at these settings. In our tests on 16 small magnets a tenth of its runs failed, and only four crystals had a result after four or more hours on 16 CPUs. Four elements that it doesn't take here converged in it to energies that seem too low by over 0.1 eV per atom, and a compound could do the same.", "caveats": ["In our tests this functional took one or more elements, which it isn't run on, to energies that seem too low by over 0.1 eV per atom. A compound could do the same."]}, "values": {"volume_Å3_per_atom": 22.91, "density_g_per_cm3": 3.69, "formation_energy_eV_per_atom": -0.598, "band_gap_eV": 1.73, "least_direct_gap_eV": 2.34, "magnetic_order": "none"}, "structure": {"cell": {"a": 5.68}, "sites": [["Al", "4a", 0, 0, 0], ["As", "4c", 0.25, 0.25, 0.25]], "relaxed_in": "r²SCAN-L", "starting_structure": "a measured one from the Crystallography Open Database", "before_relaxation": {"space_group": "F-43m", "cell": {"a": 5.661}, "sites": [["Al", "4a", 0, 0, 0], ["As", "4c", 0.25, 0.25, 0.25]]}}, "measured": ["Measured at an unlisted temperature: a = 5.661 Å (Leszczynski et al., Crystal Research and Technology 27, 97, 1992; COD 1540257). The relaxed volume is 1.0% larger."], "notes_on_the_results": {"notes": ["Relaxed AlAs: space group F-43m, 2 atoms in the primitive cell, 22.91 Å³ per atom, 3.69 g/cm³", "Neighbours: Al has 4 As at 2.46 Å [AlAs₄ tetrahedron]. As has 4 Al at 2.46 Å.", "Formation energy: −0.598 eV per atom, from fcc Al (space group Fm-3m) and grey As (space group R-3m).", "Magnetism: no moments survive from a start with parallel spins.", "Band gap (r²SCAN-L): 1.73 eV, indirect, from Γ to X. The least direct gap is 2.34 eV, at Γ."]}, "run_times": {"this_calculation": ["VASP, r²SCAN-L single point, 2 runs (2 atoms): 21 s (5×5×5 k-mesh, spin-polarised, light settings) and 2.6 min (432 k-points) on 4 vCPUs (Intel Xeon).", "The learned potential PET-OMat, finite-difference Hessian to precondition DFT's relaxation (2 atoms): 10 s on 4 vCPUs (AMD EPYC).", "VASP, r²SCAN-L relaxation (2 atoms, 5×5×5 k-mesh, 3 steps): 80 s on 4 vCPUs (Intel Xeon).", "VASP, r²SCAN-L single point with band energies (2 atoms, 6×6×6 k-mesh, bands at 85 k-points): 1.7 min on 4 vCPUs (AMD EPYC).", "Together these used 25 vCPU-minutes."]}}